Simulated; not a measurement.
{"material": "amorphous SiO₂/largely crystalline HfO₂ with an oxide layer of 75% La and 25% Mg", "family": "dipole layers between amorphous silica and largely crystalline hafnia", "design": {"dopant": "La", "codopant": "Mg", "share": 25}, "added_cations_1e14_per_cm2": {"La": 5.44, "Mg": 1.81}, "method": "Learned potentials made this structure. NEP89 quenched the two films, and PET-MAD relaxed them, and then, with every mass set to 25 u, melted the middle of the stack at 5000 K, held it at 3200 K for 4.5 ps, cooled it to 1400 K in 9 ps and then to 100 K, and relaxed it. r²SCAN at 500 eV (PAW, Γ point, dipole correction) then relaxed it for up to 12 steps, towards 0.12 eV/Å. Atoms tagged 0 stayed where the potentials put them, and those tagged 2 moved as one body. The undoped stacks' and crystalline oxides' values were calculated beforehand in the DFT code, with the same PAW files. A threshold shift is the vacuum step of a blank, which is the same stack with a layer of HfO₂, less this stack's.", "check_against_measurements": "This method missed its check: for six elements, differences between mean shifts were 0.32 V off, where 0.25 was allowed and predicting no change gives 0.44. That supports a large change's direction, and not its size. The other quantities are unchecked.", "limits": "There is no silicon channel, gate metal or fixed charge, and the layer was put at the interface by hand. The potentials have no explicit long-range electrostatics. PET-MAD's energies favour large dipoles more than r²SCAN's do, so it probably exaggerates differences between layers. The slab's free faces can set its gap. The melt's height is fixed by an assumed volume for each oxide, which the added thickness mostly repeats.", "note": "This is one small glass. Its step scatters from glass to glass by 0.6 to 1.2 V, depending on the layer, so only the mean of many is a prediction. A state's shares are as the DFT code divides it among the atoms, and another division would give other shares.", "zero_of_the_shifts": "The blank only adds HfO₂ to HfO₂, which should shift nothing, yet its vacuum step lies 0.26 ± 0.05 V from that of the stack with no layer, for an unknown cause. So the zero of these shifts is unsure by about that much, and those from the blank were mostly more negative than the measured ones.", "threshold_shift_of_all_cells_V": {"mean": -0.544, "standard_error": 0.069, "cells": 126, "mean_from_the_stack_with_no_layer": -0.279}, "r2SCAN": {"vacuum_step_hafnia_less_silica_eV": -1.499, "slab_gap_eV": 4.267, "highest_filled_state_shares": {"O": 0.91, "Si": 0.01, "Hf": 0.01, "La": 0.06, "Mg": 0.02}, "lowest_empty_state_shares": {"O": 0.37, "Si": 0.02, "Hf": 0.13, "La": 0.48, "Mg": 0.01}, "threshold_shift_V": 0.223, "largest_force_left_eV_per_angstrom": 0.071, "dopants": {"La": {"effective_coordination_number": 5.33, "oxygen_bond_angstrom": 2.398, "share_of_its_oxygens_on_Si": 0.48, "share_of_its_oxygens_on_Hf": 0.6}, "Mg": {"effective_coordination_number": 3.89, "oxygen_bond_angstrom": 1.982, "share_of_its_oxygens_on_Si": 0.0, "share_of_its_oxygens_on_Hf": 0.86}}, "Si_O_Si_bridges": 42, "oxygens_on_one_Si": 12, "O_O_bonds": 0}, "structure_from_the_learned_potentials": {"cell_angstrom": [10.5, 10.5, 29.0], "elements": "O O O O O O Si O Si Si Si O O O O O Si Si Si O O O O O O Si Si Si O O O Si O O O O Si O O O O Si O O O O Si Si O O Si Si O O Si O O O O O Si Si Si Si O O O Si O O O Si O O Hf O O Hf Hf Hf O O O Hf O O O O Hf O O O Hf O O Hf O O O O Hf O Hf O O Hf O O O O O O Hf Hf Hf O Hf Hf O O O Hf Hf O Hf O O O Hf O Hf O O O O O O O O Hf Hf O O Hf O La O O La O Mg O O O Mg La O O La La La O O", "tags": "0100011001001011101011011001110111101000011011110111000011000001101010102222111211211221221221212221112212222111221111111222111212112121212222111111111111111111111", "positions_angstrom": [[2.609, 7.785, 8.152], [5.546, 7.524, 17.791], [5.663, 5.964, 8.368], [4.306, 8.141, 6.203], [8.296, 1.01, 6.04], [5.081, 9.673, 12.92], [10.478, 2.674, 13.382], [8.242, 5.737, 7.363], [5.286, 4.387, 8.302], [9.232, 4.343, 11.419], [10.488, 8.053, 6.317], [6.395, 3.799, 7.293], [3.68, 2.934, 11.652], [2.153, 3.563, 5.583], [5.337, 3.854, 9.799], [1.296, 9.722, 9.326], [0.349, 6.839, 11.693], [8.825, 5.439, 5.877], [1.275, 8.148, 8.977], [3.838, 4.085, 7.64], [1.782, 4.161, 10.23], [2.611, 9.905, 14.201], [0.274, 1.742, 5.873], [6.737, 7.824, 11.874], [6.205, 2.304, 11.727], [6.728, 1.001, 6.37], [0.624, 3.317, 6.117], [4.987, 2.598, 10.762], [7.794, 7.046, 9.572], [9.863, 0.209, 10.751], [6.477, 1.127, 7.998], [5.628, 0.285, 9.154], [2.493, 4.919, 12.867], [6.315, 10.025, 10.45], [10.472, 5.28, 11.915], [6.797, 8.0, 7.387], [0.674, 3.396, 9.287], [1.538, 8.068, 5.799], [9.853, 0.628, 8.068], [2.889, 5.972, 6.128], [6.051, 10.086, 5.946], [4.222, 9.882, 14.319], [1.052, 1.845, 9.492], [4.785, 4.361, 5.223], [4.599, 1.343, 9.794], [5.071, 9.915, 17.962], [2.308, 3.775, 11.758], [0.215, 0.453, 9.435], [9.567, 6.902, 5.579], [9.69, 3.753, 9.979], [6.453, 9.463, 11.99], [7.859, 6.917, 11.152], [9.976, 4.324, 5.548], [4.895, 9.647, 8.268], [7.15, 6.618, 8.18], [6.222, 2.207, 5.386], [4.732, 8.774, 15.46], [1.102, 7.238, 10.319], [7.487, 4.775, 5.114], [0.604, 3.731, 7.672], [3.409, 4.463, 6.106], [5.507, 8.925, 6.949], [6.265, 3.812, 5.672], [5.657, 8.831, 16.791], [4.531, 0.876, 14.936], [0.049, 7.833, 7.969], [0.375, 3.566, 14.69], [2.859, 7.511, 6.568], [9.32, 7.532, 11.586], [9.984, 9.557, 5.968], [7.642, 10.164, 12.818], [9.77, 0.587, 6.461], [8.916, 3.674, 21.872], [1.923, 8.925, 21.879], [7.166, 10.339, 22.357], [3.666, 1.279, 23.886], [0.18, 4.847, 20.17], [3.609, 0.922, 18.747], [1.915, 3.491, 19.764], [5.418, 2.426, 23.46], [3.789, 10.057, 20.264], [3.746, 7.526, 19.742], [3.672, 8.97, 23.837], [0.303, 0.875, 18.566], [7.182, 9.256, 16.506], [1.919, 6.203, 22.069], [7.169, 6.53, 23.881], [0.155, 7.566, 19.917], [7.168, 5.089, 22.356], [1.919, 3.675, 21.875], [8.874, 4.814, 18.312], [5.421, 3.672, 21.873], [3.667, 10.338, 22.36], [5.458, 4.92, 18.188], [8.918, 8.923, 21.875], [7.204, 6.104, 18.503], [0.169, 6.529, 23.884], [5.416, 0.952, 22.072], [7.168, 1.28, 23.882], [9.464, 8.712, 14.941], [0.168, 6.117, 18.409], [9.118, 3.208, 12.612], [8.917, 2.426, 23.457], [3.669, 3.721, 23.831], [7.355, 5.948, 16.405], [1.92, 7.674, 23.461], [1.918, 0.953, 22.071], [0.167, 1.281, 23.884], [3.67, 6.528, 23.882], [7.156, 2.424, 19.84], [2.043, 2.085, 18.096], [1.834, 4.782, 18.183], [0.168, 10.34, 22.36], [3.668, 5.089, 22.355], [8.916, 8.745, 19.721], [0.428, 0.598, 16.47], [5.389, 3.512, 19.744], [3.502, 6.001, 18.23], [7.13, 4.875, 20.21], [10.347, 5.964, 16.298], [5.089, 2.172, 18.138], [5.419, 7.675, 23.457], [1.918, 2.426, 23.459], [0.167, 8.971, 23.835], [5.423, 8.696, 19.79], [3.638, 4.835, 20.087], [7.135, 10.049, 20.086], [8.918, 0.95, 22.069], [1.935, 8.602, 19.731], [5.416, 8.923, 21.872], [9.162, 10.292, 16.016], [8.033, 1.355, 15.694], [5.419, 6.201, 22.067], [0.245, 2.299, 20.043], [7.166, 8.972, 23.832], [8.904, 7.381, 18.125], [7.168, 3.723, 23.833], [1.872, 7.296, 18.063], [0.165, 3.722, 23.83], [0.168, 5.09, 22.357], [8.919, 7.675, 23.46], [8.919, 6.202, 22.069], [0.126, 10.077, 20.209], [8.957, 3.416, 19.788], [10.339, 1.151, 13.932], [1.733, 5.917, 14.776], [7.118, 7.556, 19.933], [9.2, 2.242, 18.06], [2.064, 1.401, 15.208], [3.617, 2.299, 20.187], [8.786, 7.262, 16.097], [1.257, 2.644, 12.39], [3.692, 5.679, 16.214], [7.916, 5.305, 11.473], [5.588, 5.031, 16.091], [10.026, 9.65, 12.709], [9.192, 10.041, 18.085], [2.009, 10.084, 18.4], [8.77, 3.856, 16.093], [6.509, 1.814, 13.872], [7.077, 1.003, 18.062], [0.97, 7.483, 13.006], [6.609, 3.641, 15.218]]}, "structure_after_r2SCAN": {"cell_angstrom": [10.5, 10.5, 29.0], "elements": "O O O O O O Si O Si Si Si O O O O O Si Si Si O O O O O O Si Si Si O O O Si O O O O Si O O O O Si O O O O Si Si O O Si Si O O Si O O O O O Si Si Si Si O O O Si O O O Si O O Hf O O Hf Hf Hf O O O Hf O O O O Hf O O O Hf O O Hf O O O O Hf O Hf O O Hf O O O O O O Hf Hf Hf O Hf Hf O O O Hf Hf O Hf O O O Hf O Hf O O O O O O O O Hf Hf O O Hf O La O O La O Mg O O O Mg La O O La La La O O", "tags": "0100011001001011101011011001110111101000011011110111000011000001101010102222111211211221221221212221112212222111221111111222111212112121212222111111111111111111111", "positions_angstrom": [[2.609, 7.785, 8.152], [5.954, 8.086, 17.555], [5.663, 5.964, 8.368], [4.306, 8.141, 6.203], [8.296, 1.01, 6.04], [5.24, 9.842, 12.715], [10.566, 2.76, 13.308], [8.242, 5.737, 7.363], [5.286, 4.387, 8.302], [9.32, 4.399, 11.373], [10.488, 8.053, 6.317], [6.395, 3.799, 7.293], [3.779, 2.893, 11.684], [2.153, 3.563, 5.583], [5.311, 3.849, 9.788], [1.208, 9.685, 9.443], [0.458, 6.847, 11.634], [8.825, 5.439, 5.877], [1.276, 8.139, 8.971], [3.838, 4.085, 7.64], [1.908, 4.159, 10.179], [2.853, 10.202, 13.998], [0.274, 1.742, 5.873], [6.901, 7.916, 11.886], [6.356, 2.317, 11.583], [6.728, 1.001, 6.37], [0.624, 3.317, 6.117], [5.052, 2.564, 10.733], [7.821, 7.069, 9.55], [9.868, 0.499, 10.735], [6.477, 1.127, 7.998], [5.676, 0.262, 9.145], [2.659, 4.96, 12.778], [6.508, 10.026, 10.342], [10.569, 5.306, 11.905], [6.797, 8.0, 7.387], [0.771, 3.399, 9.264], [1.538, 8.068, 5.799], [9.853, 0.628, 8.068], [2.889, 5.972, 6.128], [6.051, 10.086, 5.946], [4.463, 10.182, 14.103], [1.178, 1.845, 9.391], [4.785, 4.361, 5.223], [4.632, 1.28, 9.83], [5.427, 10.477, 17.689], [2.438, 3.8, 11.702], [0.234, 0.522, 9.416], [9.567, 6.902, 5.579], [9.801, 3.773, 9.966], [6.656, 9.578, 11.913], [7.963, 6.981, 11.125], [9.976, 4.324, 5.548], [4.895, 9.647, 8.268], [7.15, 6.618, 8.18], [6.222, 2.207, 5.386], [5.024, 9.166, 15.282], [1.2, 7.144, 10.245], [7.487, 4.775, 5.114], [0.604, 3.731, 7.672], [3.409, 4.463, 6.106], [5.507, 8.925, 6.949], [6.265, 3.812, 5.672], [6.013, 9.382, 16.543], [4.793, 1.201, 14.656], [0.049, 7.833, 7.969], [0.505, 3.701, 14.549], [2.859, 7.511, 6.568], [9.452, 7.572, 11.5], [9.984, 9.557, 5.968], [7.837, 10.28, 12.734], [9.77, 0.587, 6.461], [9.301, 4.278, 21.578], [2.308, 9.529, 21.585], [7.551, 10.942, 22.063], [4.051, 1.883, 23.592], [0.575, 5.436, 19.878], [3.991, 1.515, 18.47], [2.3, 4.066, 19.472], [5.803, 3.03, 23.166], [4.186, 10.654, 19.983], [4.133, 8.118, 19.46], [4.057, 9.574, 23.543], [0.679, 1.447, 18.292], [7.496, 9.876, 16.199], [2.304, 6.807, 21.775], [7.554, 7.133, 23.587], [0.535, 8.147, 19.629], [7.553, 5.692, 22.062], [2.304, 4.279, 21.58], [9.241, 5.38, 18.053], [5.806, 4.276, 21.579], [4.052, 10.942, 22.066], [5.84, 5.483, 17.904], [9.303, 9.526, 21.581], [7.582, 6.674, 18.229], [0.555, 7.133, 23.589], [5.802, 1.555, 21.777], [7.554, 1.884, 23.588], [9.842, 9.14, 14.766], [0.555, 6.672, 18.14], [9.188, 3.271, 12.571], [9.302, 3.03, 23.163], [4.054, 4.324, 23.537], [7.707, 6.468, 16.125], [2.305, 8.278, 23.167], [2.304, 1.556, 21.777], [0.553, 1.884, 23.59], [4.055, 7.131, 23.588], [7.537, 3.022, 19.564], [2.416, 2.66, 17.842], [2.232, 5.355, 17.882], [0.553, 10.943, 22.066], [4.054, 5.692, 22.061], [9.308, 9.314, 19.423], [0.827, 1.109, 16.237], [5.776, 4.086, 19.452], [3.898, 6.586, 17.97], [7.494, 5.472, 19.932], [10.724, 6.399, 16.035], [5.479, 2.746, 17.86], [5.804, 8.279, 23.163], [2.303, 3.029, 23.165], [0.552, 9.575, 23.541], [5.814, 9.278, 19.517], [4.02, 5.433, 19.8], [7.518, 10.632, 19.81], [9.303, 1.554, 21.775], [2.32, 9.179, 19.441], [5.802, 9.527, 21.578], [9.571, 10.825, 15.694], [8.396, 1.91, 15.52], [5.804, 6.804, 21.773], [0.639, 2.883, 19.781], [7.551, 9.575, 23.538], [9.292, 7.932, 17.83], [7.553, 4.326, 23.539], [2.252, 7.862, 17.788], [0.55, 4.326, 23.536], [0.553, 5.694, 22.062], [9.304, 8.279, 23.166], [9.304, 6.806, 21.775], [0.507, 10.659, 19.924], [9.344, 3.983, 19.508], [10.419, 1.231, 13.826], [2.1, 6.211, 14.637], [7.519, 8.142, 19.654], [9.582, 2.802, 17.816], [2.42, 1.781, 14.859], [4.003, 2.892, 19.912], [9.19, 7.699, 15.835], [1.356, 2.689, 12.326], [4.084, 6.233, 15.953], [8.015, 5.368, 11.458], [5.954, 5.569, 15.789], [10.245, 9.742, 12.517], [9.567, 10.602, 17.799], [2.404, 10.657, 18.13], [9.039, 4.346, 15.854], [6.82, 2.159, 13.737], [7.469, 1.534, 17.813], [1.128, 7.563, 12.88], [6.889, 4.116, 14.923]]}, "run_times": ["melt and quench of 2 cells with the learned potential PET-MAD, 64 runs (163 atoms): 2,056 to 5,463 s each on 4 vCPUs (AMD EPYC, Intel Xeon).", "r²SCAN relaxation, 126 runs (163 atoms): 130 to 1,142 s each on 16 vCPUs (AMD EPYC, Intel Xeon).", "HSE06 single point, 4 runs (163 atoms): 418 to 1,018 s each on 16 vCPUs (AMD EPYC, Intel Xeon)."]}